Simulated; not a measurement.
{"formula": "K2BaNpTe4", "space_group": "P2/m", "property": "magnetic ground state among collinear orders", "method": {"name": "r²SCAN+rVV10", "program": "dft", "known_error": "On compounds of Ce, Yb and the actinides in our tests, it told rightly whether a magnet has a net moment or is an antiferromagnet in 29 of 41, and gave moments to 30 of 43 that have no magnetic order."}, "notes": ["The moments are spins alone, and a site's is that within a sphere whose radius is about 0.4 of its atom's shortest bond.", "A label such as Te1 counts that element's sites, in the structure's order.", "The values with spin–orbit coupling rest on a further run, with no atom moved and the spins started along c. All the others leave it out. A small change in an actinide's spin doesn't show that the coupling matters little.", "A partly filled 5f shell has several states in r²SCAN, and a calculation can end in one that is up to 0.1 eV per atom above the lowest, with another gap and another ranking of the magnetic orders.", "The moments on neptunium are the spins alone, without the orbital moment, which opposes the spin and is usually as large or larger. The real moments on neptunium, and their order, may be quite different, or they may vanish."], "caution": "Some of these results are doubtful; see the notes after them.", "values": {"magnetic_order": "antiferromagnetic", "kind_of_order_is_decided_in_this_method": true, "net_moment_μB_per_formula_unit": 0.0, "site_moments_μB": {"Np": [3.32, -3.32], "Te1": [0.08, -0.08], "Te2": [0.08, -0.08]}, "with_spin_orbit": {"sizes_of_spin_moments_μB": {"Np": 3.13}}, "without_it_on_the_same_k_points": {"sizes_of_spin_moments_μB": {"Np": 3.32}}, "list_of_orders": [{"order": "the ground state's order (spins opposed in none of the Np–Np pairs at 4.68 Å and half at 8.41 Å)", "energy_meV_per_magnetic_atom": -2.0}, {"order": "spins opposed in none of the Np–Np pairs at 4.68 Å and all at 8.41 Å", "energy_meV_per_magnetic_atom": -1.0}, {"order": "parallel spins", "energy_meV_per_magnetic_atom": 0}, {"order": "spins opposed in all of the Np–Np pairs at 4.68 Å and half at 8.41 Å", "energy_meV_per_magnetic_atom": 4.7}]}, "structure": {"cell": {"a": 8.407, "b": 4.682, "c": 8.406, "beta": 108.12}, "sites": [["K", "1a", 0, 0, 0], ["K", "1e", 0.5, 0.5, 0], ["Ba", "1f", 0, 0.5, 0.5], ["Np", "1g", 0.5, 0, 0.5], ["Te", "2m", 0.2749, 0, 0.722], ["Te", "2n", 0.2866, 0.5, 0.2876]], "relaxed_in": "r²SCAN+rVV10", "starting_structure": "a calculated one from the Alexandria database"}, "ground_state": {"method": "r²SCAN+rVV10", "program": "dft", "energy_above_hull_meV_per_atom": 65}, "notes_on_the_results": {"notes": ["By their coarse meshes of k-points, the list's energies can be several meV off.", "Spins are parallel out to 4.68 Å, and opposed in half of the Np–Np pairs at 8.41 Å and in none at 9.36 Å. The spins form alternating (001) layers, 8.0 Å apart.", "This is the lowest state found from nine collinear starts. The list's distances and energies, per Np, are from rougher runs with fewer k-points, on the structure relaxed from parallel spins. With the full k-points, and relaxed only where that promised a gain, this state lies 2.0 meV per Np below parallel spins. Relaxing this order promised next to no gain, so its structure is the one to which the parallel start relaxed. The list leaves out further states, from +5.4 up.", "In r²SCAN+rVV10, a gap as narrow as this crystal's is often half the real one, or less."]}}